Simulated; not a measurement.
{"formula": "HgZnS2", "space_group": "Pmc2_1", "property": "spin–orbit splittings at the band edges", "method": {"name": "r²SCAN with spin–orbit coupling", "program": "dft", "known_error": "In our tests on 11 semiconductors with no atom heavier than tellurium, r²SCAN's split-off energies were typically 5% under the measured ones (in Carrier and Wei, arXiv:cond-mat/0403409), while its gaps are usually too narrow, and its spin splittings have had only one test against measurement (Sakano et al., arXiv:1205.3005)."}, "notes": ["The bands, and so the gap, were made self-consistent with spin–orbit coupling, with no atom moved."], "caution": "The crystal's structure or ground state is in some doubt; see the notes after the results.", "values": {"r²SCAN_gap_without_the_coupling_eV": 0.98, "r²SCAN_gap_with_the_coupling_eV": 0.97, "valence_top_at": "Γ", "conduction_bottom_at": "Γ", "valence_spin_splitting_meV": 0, "valence_spin_splitting_coefficient_α_eV_Å": 0.13, "conduction_spin_splitting_meV": 0, "conduction_spin_splitting_coefficient_α_eV_Å": 0.07}, "structure": {"cell": {"a": 3.951, "b": 6.954, "c": 6.565}, "sites": [["Hg", "2a", 0, 0.1729, 0], ["Zn", "2b", 0.5, 0.3378, 0.4914], ["S", "2a", 0, 0.1808, 0.3885], ["S", "2b", 0.5, 0.3565, 0.847]], "relaxed_in": "r²SCAN", "starting_structure": "a calculated one from the Alexandria database"}, "ground_state": {"method": "r²SCAN", "program": "dft", "energy_above_hull_meV_per_atom": 29, "magnetic_order": "none"}, "notes_on_the_results": {"notes": ["Without the coupling, the valence edge at Γ has three levels within 199 meV. With it, the second pair of levels there lies 121 meV lower than the first, and the third 201 meV lower. The closest fit to one threefold level has a split-off energy of 30 meV. That doesn't count as a value, since unrelated levels can fit so small an energy by chance.", "Without the coupling, the conduction edge isn't a threefold level that lies clear of the other bands, so it gets no split-off energy.", "Spins at the valence edge: the band's two branches lie within 1 meV of each other. Near Γ they part by 2αk, with a linear coefficient α of 0.13 eV Å along [1 0 0], 0.08 along [0 1 0], and next to nothing at right angles to both. The spins circle round the point at right angles to k, in Rashba's pattern. Their component along any one axis makes up at most 72% of their squared length, with each direction of k weighted by its splitting squared. Rashba's pattern makes up 95% of the spins' squared length, with the same weights.", "Spins at the conduction edge: the band's two branches lie within 1 meV of each other. Near Γ they part by 2αk, with a linear coefficient α of 0.07 eV Å along [1 0 0], under 0.05 along [0 1 0], and next to nothing at right angles to both. The spins circle round the point at right angles to k, in Rashba's pattern. Their component along any one axis makes up at most 70% of their squared length, with each direction of k weighted by its splitting squared. Rashba's pattern makes up 96% of the spins' squared length, with the same weights.", "The remaining notes are on the crystal's structure and ground state.", "Without spin–orbit coupling, a narrow gap in r²SCAN of a compound of Sb, Te, Hg or Tl can be too wide as well as too narrow."]}, "run_times": {"this_property": ["r²SCAN+SOC single point with band energies (8 atoms, 90 k-points, with a search for the band edges over many further k-points): 45 s on 16 vCPUs (AMD EPYC)."]}}